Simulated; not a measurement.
{"material": "amorphous P₀.₈Sc₀.₂O₂.₃ on GaN", "family": "amorphous insulators on GaN and silicon carbide", "design": {"channel": "GaN", "host": "P", "guest": "Sc", "share": 0.2, "nitrogen": 0}, "what": "one periodic stack of amorphous P₀.₈Sc₀.₂O₂.₃ and GaN(0001), with two interfaces", "formula": "Ga120Sc7H18N120O87P27", "method": "Quenched from the melt with the learned potential PET-MAD, and partly relaxed in r²SCAN with the channel's inner planes held. The barriers use this stack's line-up, HSE06 edges for the channel, and dielectric-dependent PBE0 edges for the vibrating glass. The channel is two mirrored halves, whose backs are capped with hydrogen and face each other across a gap.", "check_against_measurements": {"summary": "Barriers for holes were compared with 18 photoemission values from three groups, mostly of simple oxides on GaN. A change of insulator within one group's values was 0.63 eV off, against 1.03 eV for predicting no change, but among the metal oxides alone it was hardly better than predicting no change. Barriers for electrons failed the same check (1.6 eV off, no better than no change), and oxynitrides, the interface's own dipole and the other properties are unchecked.", "properties": {"barrier for holes": {"bar": "missed, with an error in a change of 0.63 eV, where 0.5 was allowed and predicting no change gives 1.03", "least_change_taken_as_resolved": "0.65 eV"}}, "failed": {"barrier for electrons": "an error in a change of 1.63 eV, against a bar of 0.50 and 1.60 for predicting no change"}}, "known_limit": "Against 12 measured cases on GaN and SiC, ten of this method's conduction edges were within about 0.8 eV, as often high as low. MgO's was about 3 eV too low, and that of an oxide of Al and Ti 1.5 eV too high. So a change in the barrier for electrons between insulators was no better than predicting none.", "caveats": ["By our own rule, a cell is partly crystallised if its cations' strongest Bragg peak is over half a perfect crystal's. Glassy ones have 0.15 to 0.4 of it, and some lie between.", "The hybrid's gaps of these glasses can miss those of real films by about 2 eV either way. Silica's is 9.9 eV against a measured 8.9 (Afanas'ev and Stesmans, 2000), and MgO's barriers on GaN are 2.3 eV for holes and 0.1 for electrons, against a measured 1.2 and 2.8 (Supardan and colleagues, 2019)."], "quench_ps": 13.8, "partly_crystallised": false, "strongest_bragg_peak_of_the_cations": 0.198, "barriers_ev": {"electrons": 5.405, "holes": 0.297}, "r2scan_gap_at_one_k_point_ev": 0.745, "largest_force_left_ev_angstrom": 0.058, "structure_from_learned_potential": {"lattice_angstrom": [[9.567, 5.524, 0.0], [-9.567, 5.524, 0.0], [0.0, 0.0, 49.769]], "sites_fractional": [["Ga", 0.0071, 0.5005, 0.5634], ["Ga", 0.1715, 0.8371, 0.5633], ["Ga", 0.0048, 0.0004, 0.5632], ["Ga", 0.1674, 0.3281, 0.5642], ["Ga", 0.3386, 0.668, 0.5647], ["Ga", 0.337, 0.1666, 0.5602], ["Ga", 0.502, 0.5021, 0.5632], ["Ga", 0.6679, 0.8318, 0.5635], ["Ga", 0.5003, 0.9993, 0.5626], ["Ga", 0.6667, 0.3373, 0.5631], ["Ga", 0.8369, 0.6627, 0.5629], ["Ga", 0.8342, 0.1759, 0.5641], ["N", 0.1716, 0.6693, 0.5521], ["N", 0.3355, 0.9989, 0.5487], ["N", 0.1688, 0.1659, 0.55], ["N", 0.3302, 0.497, 0.5513], ["N", 0.503, 0.8349, 0.5505], ["N", 0.5007, 0.3365, 0.5499], ["N", 0.6724, 0.667, 0.5504], ["N", 0.836, 0.0051, 0.5534], ["N", 0.6655, 0.1684, 0.5512], ["N", 0.8394, 0.4969, 0.5502], ["N", 0.0019, 0.8328, 0.5513], ["N", 0.0047, 0.3326, 0.5508], ["Ga", 0.1678, 0.6671, 0.512], ["Ga", 0.3336, 0.9994, 0.5105], ["Ga", 0.1669, 0.1671, 0.511], ["Ga", 0.3325, 0.4994, 0.5119], ["Ga", 0.5, 0.8333, 0.5115], ["Ga", 0.5005, 0.3344, 0.511], ["Ga", 0.6674, 0.6665, 0.5114], ["Ga", 0.8334, 0.0008, 0.5123], ["Ga", 0.6663, 0.167, 0.5116], ["Ga", 0.8342, 0.4993, 0.5113], ["Ga", 0.0004, 0.8331, 0.5116], ["Ga", 0.0009, 0.3332, 0.5115], ["N", 0.0, 0.5, 0.4987], ["N", 0.1667, 0.8333, 0.4987], ["N", 0.0, 0.0, 0.4987], ["N", 0.1667, 0.3333, 0.4987], ["N", 0.3333, 0.6667, 0.4987], ["N", 0.3333, 0.1667, 0.4987], ["N", 0.5, 0.5, 0.4987], ["N", 0.6667, 0.8333, 0.4987], ["N", 0.5, 0.0, 0.4987], ["N", 0.6667, 0.3333, 0.4987], ["N", 0.8333, 0.6667, 0.4987], ["N", 0.8333, 0.1667, 0.4987], ["Ga", 0.0, 0.5, 0.4594], ["Ga", 0.1667, 0.8333, 0.4594], ["Ga", 0.0, 0.0, 0.4594], ["Ga", 0.1667, 0.3333, 0.4594], ["Ga", 0.3333, 0.6667, 0.4594], ["Ga", 0.3333, 0.1667, 0.4594], ["Ga", 0.5, 0.5, 0.4594], ["Ga", 0.6667, 0.8333, 0.4594], ["Ga", 0.5, 0.0, 0.4594], ["Ga", 0.6667, 0.3333, 0.4594], ["Ga", 0.8333, 0.6667, 0.4594], ["Ga", 0.8333, 0.1667, 0.4594], ["N", 0.1667, 0.6667, 0.4465], ["N", 0.3333, 1.0, 0.4465], ["N", 0.1667, 0.1667, 0.4465], ["N", 0.3333, 0.5, 0.4465], ["N", 0.5, 0.8333, 0.4465], ["N", 0.5, 0.3333, 0.4465], ["N", 0.6667, 0.6667, 0.4465], ["N", 0.8333, 1.0, 0.4465], ["N", 0.6667, 0.1667, 0.4465], ["N", 0.8333, 0.5, 0.4465], ["N", 0.0, 0.8333, 0.4465], ["N", 1.0, 0.3333, 0.4465], ["Ga", 0.1667, 0.6667, 0.4072], ["Ga", 0.3333, 1.0, 0.4072], ["Ga", 0.1667, 0.1667, 0.4072], ["Ga", 0.3333, 0.5, 0.4072], ["Ga", 0.5, 0.8333, 0.4072], ["Ga", 0.5, 0.3333, 0.4072], ["Ga", 0.6667, 0.6667, 0.4072], ["Ga", 0.8333, 1.0, 0.4072], ["Ga", 0.6667, 0.1667, 0.4072], ["Ga", 0.8333, 0.5, 0.4072], ["Ga", 0.0, 0.8333, 0.4072], ["Ga", 1.0, 0.3333, 0.4072], ["N", 0.0, 0.5, 0.3943], ["N", 0.1667, 0.8333, 0.3943], ["N", 0.0, 0.0, 0.3943], ["N", 0.1667, 0.3333, 0.3943], ["N", 0.3333, 0.6667, 0.3943], ["N", 0.3333, 0.1667, 0.3943], ["N", 0.5, 0.5, 0.3943], ["N", 0.6667, 0.8333, 0.3943], ["N", 0.5, 0.0, 0.3943], ["N", 0.6667, 0.3333, 0.3943], ["N", 0.8333, 0.6667, 0.3943], ["N", 0.8333, 0.1667, 0.3943], ["Ga", 0.0, 0.5, 0.355], ["Ga", 0.1667, 0.8333, 0.355], ["Ga", 0.0, 0.0, 0.355], ["Ga", 0.1667, 0.3333, 0.355], ["Ga", 0.3333, 0.6667, 0.355], ["Ga", 0.3333, 0.1667, 0.355], ["Ga", 0.5, 0.5, 0.355], ["Ga", 0.6667, 0.8333, 0.355], ["Ga", 0.5, 0.0, 0.355], ["Ga", 0.6667, 0.3333, 0.355], ["Ga", 0.8333, 0.6667, 0.355], ["Ga", 0.8333, 0.1667, 0.355], ["N", 0.1667, 0.6667, 0.3422], ["N", 0.3333, 1.0, 0.3422], ["N", 0.1667, 0.1667, 0.3422], ["N", 0.3333, 0.5, 0.3422], ["N", 0.5, 0.8333, 0.3422], ["N", 0.5, 0.3333, 0.3422], ["N", 0.6667, 0.6667, 0.3422], ["N", 0.8333, 1.0, 0.3422], ["N", 0.6667, 0.1667, 0.3422], ["N", 0.8333, 0.5, 0.3422], ["N", 0.0, 0.8333, 0.3422], ["N", 1.0, 0.3333, 0.3422], ["H", 0.3333, 1.0, 0.3217], ["H", 0.1667, 0.1667, 0.3217], ["H", 0.3333, 0.5, 0.3217], ["H", 0.5, 0.8333, 0.3217], ["H", 0.6667, 0.6667, 0.3217], ["H", 0.6667, 0.1667, 0.3217], ["H", 0.8333, 0.5, 0.3217], ["H", 0.0, 0.8333, 0.3217], ["H", 1.0, 0.3333, 0.3217], ["Ga", 0.9989, 0.4874, 0.996], ["Ga", 0.1606, 0.8316, 0.0064], ["Ga", 0.9956, 0.0032, 0.9977], ["Ga", 0.1703, 0.3441, 0.996], ["Ga", 0.3162, 0.6529, 0.9971], ["Ga", 0.3287, 0.1628, 0.9989], ["Ga", 0.4999, 0.4968, 0.0002], ["Ga", 0.6613, 0.8283, 0.0017], ["Ga", 0.4964, 0.9938, 0.0023], ["Ga", 0.6651, 0.3367, 0.0023], ["Ga", 0.8414, 0.6641, 0.0009], ["Ga", 0.8295, 0.1655, 0.0057], ["N", 0.1592, 0.665, 0.0126], ["N", 0.3311, 0.998, 0.0133], ["N", 0.1642, 0.1681, 0.011], ["N", 0.3368, 0.5009, 0.0124], ["N", 0.491, 0.8237, 0.0136], ["N", 0.4935, 0.3284, 0.0131], ["N", 0.6709, 0.6634, 0.0113], ["N", 0.8266, 0.9965, 0.0133], ["N", 0.6618, 0.1657, 0.0131], ["N", 0.8374, 0.4973, 0.0137], ["N", 0.998, 0.8396, 0.0136], ["N", 0.9988, 0.326, 0.0132], ["Ga", 0.1661, 0.6646, 0.0521], ["Ga", 0.3339, 0.0012, 0.053], ["Ga", 0.1662, 0.1675, 0.0507], ["Ga", 0.3332, 0.5, 0.0515], ["Ga", 0.4978, 0.8306, 0.0522], ["Ga", 0.4983, 0.3326, 0.0523], ["Ga", 0.6671, 0.6655, 0.0519], ["Ga", 0.8332, 0.9988, 0.0527], ["Ga", 0.6658, 0.167, 0.0531], ["Ga", 0.8355, 0.5, 0.0522], ["Ga", 0.9986, 0.8347, 0.0529], ["Ga", 0.0022, 0.3344, 0.0523], ["N", 0.0, 0.5, 0.065], ["N", 0.1667, 0.8333, 0.065], ["N", 0.0, 0.0, 0.065], ["N", 0.1667, 0.3333, 0.065], ["N", 0.3333, 0.6667, 0.065], ["N", 0.3333, 0.1667, 0.065], ["N", 0.5, 0.5, 0.065], ["N", 0.6667, 0.8333, 0.065], ["N", 0.5, 0.0, 0.065], ["N", 0.6667, 0.3333, 0.065], ["N", 0.8333, 0.6667, 0.065], ["N", 0.8333, 0.1667, 0.065], ["Ga", 0.0, 0.5, 0.1044], ["Ga", 0.1667, 0.8333, 0.1044], ["Ga", 0.0, 0.0, 0.1044], ["Ga", 0.1667, 0.3333, 0.1044], ["Ga", 0.3333, 0.6667, 0.1044], ["Ga", 0.3333, 0.1667, 0.1044], ["Ga", 0.5, 0.5, 0.1044], ["Ga", 0.6667, 0.8333, 0.1044], ["Ga", 0.5, 0.0, 0.1044], ["Ga", 0.6667, 0.3333, 0.1044], ["Ga", 0.8333, 0.6667, 0.1044], ["Ga", 0.8333, 0.1667, 0.1044], ["N", 0.1667, 0.6667, 0.1172], ["N", 0.3333, 1.0, 0.1172], ["N", 0.1667, 0.1667, 0.1172], ["N", 0.3333, 0.5, 0.1172], ["N", 0.5, 0.8333, 0.1172], ["N", 0.5, 0.3333, 0.1172], ["N", 0.6667, 0.6667, 0.1172], ["N", 0.8333, 1.0, 0.1172], ["N", 0.6667, 0.1667, 0.1172], ["N", 0.8333, 0.5, 0.1172], ["N", 0.0, 0.8333, 0.1172], ["N", 1.0, 0.3333, 0.1172], ["Ga", 0.1667, 0.6667, 0.1566], ["Ga", 0.3333, 1.0, 0.1566], ["Ga", 0.1667, 0.1667, 0.1566], ["Ga", 0.3333, 0.5, 0.1566], ["Ga", 0.5, 0.8333, 0.1566], ["Ga", 0.5, 0.3333, 0.1566], ["Ga", 0.6667, 0.6667, 0.1566], ["Ga", 0.8333, 1.0, 0.1566], ["Ga", 0.6667, 0.1667, 0.1566], ["Ga", 0.8333, 0.5, 0.1566], ["Ga", 0.0, 0.8333, 0.1566], ["Ga", 1.0, 0.3333, 0.1566], ["N", 0.0, 0.5, 0.1694], ["N", 0.1667, 0.8333, 0.1694], ["N", 0.0, 0.0, 0.1694], ["N", 0.1667, 0.3333, 0.1694], ["N", 0.3333, 0.6667, 0.1694], ["N", 0.3333, 0.1667, 0.1694], ["N", 0.5, 0.5, 0.1694], ["N", 0.6667, 0.8333, 0.1694], ["N", 0.5, 0.0, 0.1694], ["N", 0.6667, 0.3333, 0.1694], ["N", 0.8333, 0.6667, 0.1694], ["N", 0.8333, 0.1667, 0.1694], ["Ga", 0.0, 0.5, 0.2087], ["Ga", 0.1667, 0.8333, 0.2087], ["Ga", 0.0, 0.0, 0.2087], ["Ga", 0.1667, 0.3333, 0.2087], ["Ga", 0.3333, 0.6667, 0.2087], ["Ga", 0.3333, 0.1667, 0.2087], ["Ga", 0.5, 0.5, 0.2087], ["Ga", 0.6667, 0.8333, 0.2087], ["Ga", 0.5, 0.0, 0.2087], ["Ga", 0.6667, 0.3333, 0.2087], ["Ga", 0.8333, 0.6667, 0.2087], ["Ga", 0.8333, 0.1667, 0.2087], ["N", 0.1667, 0.6667, 0.2216], ["N", 0.3333, 1.0, 0.2216], ["N", 0.1667, 0.1667, 0.2216], ["N", 0.3333, 0.5, 0.2216], ["N", 0.5, 0.8333, 0.2216], ["N", 0.5, 0.3333, 0.2216], ["N", 0.6667, 0.6667, 0.2216], ["N", 0.8333, 1.0, 0.2216], ["N", 0.6667, 0.1667, 0.2216], ["N", 0.8333, 0.5, 0.2216], ["N", 0.0, 0.8333, 0.2216], ["N", 1.0, 0.3333, 0.2216], ["H", 0.3333, 1.0, 0.2421], ["H", 0.1667, 0.1667, 0.2421], ["H", 0.3333, 0.5, 0.2421], ["H", 0.5, 0.8333, 0.2421], ["H", 0.6667, 0.6667, 0.2421], ["H", 0.6667, 0.1667, 0.2421], ["H", 0.8333, 0.5, 0.2421], ["H", 0.0, 0.8333, 0.2421], ["H", 1.0, 0.3333, 0.2421], ["O", 0.324, 0.1393, 0.6811], ["Sc", 0.7072, 0.2526, 0.7959], ["O", 0.3492, 0.4627, 0.8728], ["O", 0.6077, 0.2341, 0.8677], ["O", 0.8631, 0.6349, 0.5987], ["O", 0.6305, 0.0675, 0.7325], ["O", 0.9109, 0.403, 0.7858], ["O", 0.5559, 0.6448, 0.7751], ["O", 0.3331, 0.7065, 0.769], ["O", 0.6417, 0.8003, 0.5996], ["O", 0.0392, 0.4832, 0.6005], ["O", 0.2302, 0.0852, 0.796], ["O", 0.4959, 0.5351, 0.599], ["P", 0.9483, 0.6628, 0.9381], ["O", 0.8129, 0.8386, 0.7819], ["Sc", 0.968, 0.9699, 0.9253], ["O", 0.0507, 0.4599, 0.8292], ["O", 0.8942, 0.9014, 0.7096], ["P", 0.4643, 0.263, 0.695], ["O", 0.6978, 0.0735, 0.7814], ["O", 0.0874, 0.6694, 0.9335], ["O", 0.6863, 0.4954, 0.8688], ["O", 0.1161, 0.6424, 0.7951], ["O", 0.6336, 0.8245, 0.9645], ["P", 0.7562, 0.5105, 0.616], ["P", 0.9278, 0.3394, 0.8461], ["P", 0.5076, 0.6711, 0.6113], ["O", 0.146, 0.7559, 0.7483], ["O", 0.0474, 0.0123, 0.6], ["O", 0.6575, 0.377, 0.9665], ["O", 0.5562, 0.3669, 0.6751], ["P", 0.5184, 0.8515, 0.9548], ["P", 0.3317, 0.1206, 0.9331], ["O", 0.5191, 0.1825, 0.7113], ["P", 0.0548, 0.4792, 0.7971], ["O", 0.0274, 0.3723, 0.9149], ["O", 0.4033, 0.3211, 0.7164], ["Sc", 0.9948, 0.104, 0.7172], ["O", 0.9528, 0.097, 0.6341], ["P", 0.9187, 0.3706, 0.6171], ["O", 0.3845, 0.4742, 0.6815], ["P", 0.6674, 0.2288, 0.7283], ["O", 0.9556, 0.9914, 0.9628], ["P", 0.9645, 0.2426, 0.8969], ["O", 0.3397, 0.4862, 0.9249], ["O", 0.3512, 0.1054, 0.7584], ["O", 0.4879, 0.4883, 0.9622], ["P", 0.2475, 0.1672, 0.7672], ["O", 0.588, 0.9261, 0.8783], ["Sc", 0.3516, 0.5278, 0.7689], ["O", 0.867, 0.108, 0.7442], ["P", 0.315, 0.4014, 0.7071], ["O", 0.5355, 0.877, 0.924], ["O", 0.1585, 0.4412, 0.7867], ["P", 0.3636, 0.3901, 0.945], ["O", 0.808, 0.1656, 0.8954], ["O", 0.1683, 0.282, 0.7042], ["O", 0.4219, 0.0845, 0.9165], ["O", 0.1558, 0.4981, 0.9743], ["P", 0.2321, 0.0544, 0.6566], ["O", 0.1805, 0.0396, 0.9258], ["O", 0.4828, 0.1228, 0.8024], ["O", 0.2069, 0.163, 0.6388], ["Sc", 0.6054, 0.1187, 0.8967], ["P", 0.6174, 0.848, 0.8994], ["O", 0.8614, 0.4119, 0.8621], ["P", 0.7636, 0.3692, 0.9477], ["O", 0.2135, 0.8778, 0.5999], ["O", 0.3723, 0.7247, 0.9601], ["O", 0.6892, 0.3719, 0.8249], ["O", 0.2319, 0.3064, 0.9615], ["O", 0.1028, 0.9296, 0.6632], ["P", 0.3455, 0.0136, 0.608], ["O", 0.3774, 0.678, 0.601], ["O", 0.8394, 0.4409, 0.6298], ["Sc", 0.5927, 0.586, 0.6695], ["O", 0.6391, 0.7568, 0.6941], ["P", 0.7172, 0.033, 0.7537], ["O", 0.7304, 0.0979, 0.6467], ["O", 0.8291, 0.5081, 0.93], ["O", 0.9355, 0.6731, 0.9689], ["O", 0.6513, 0.3919, 0.5977], ["O", 0.3236, 0.3204, 0.7723], ["P", 0.6964, 0.3833, 0.8555], ["O", 0.1382, 0.2726, 0.6018], ["O", 0.8788, 0.3702, 0.9654], ["O", 0.647, 0.8711, 0.7505], ["O", 0.1237, 0.1061, 0.7494], ["P", 0.2194, 0.7435, 0.7714], ["O", 0.0246, 0.1503, 0.9032], ["P", 0.3728, 0.5633, 0.8936], ["O", 0.3904, 0.2897, 0.9273], ["O", 0.5166, 0.6689, 0.641], ["O", 0.3554, 0.1198, 0.9638], ["O", 0.6965, 0.5563, 0.6373], ["O", 0.7758, 0.645, 0.6924], ["Sc", 0.1673, 0.5438, 0.9334], ["O", 0.6943, 0.2486, 0.9293], ["O", 0.7853, 0.3098, 0.7105], ["O", 0.9264, 0.765, 0.9226], ["P", 0.0866, 0.1381, 0.6179], ["O", 0.8257, 0.2475, 0.5986], ["O", 0.5341, 0.6827, 0.8963], ["P", 0.8762, 0.1587, 0.6543], ["O", 0.6558, 0.2792, 0.7559], ["O", 0.761, 0.8877, 0.9079], ["P", 0.6927, 0.764, 0.7644], ["O", 0.3483, 0.1446, 0.5968], ["O", 0.3429, 0.0325, 0.6394], ["P", 0.3488, 0.0475, 0.7881], ["O", 0.5298, 0.9857, 0.9658], ["O", 0.3348, 0.4993, 0.7299], ["O", 0.2882, 0.8885, 0.7897], ["O", 0.2847, 0.6304, 0.8988], ["O", 0.8284, 0.2232, 0.8286], ["O", 0.9271, 0.1544, 0.6815], ["O", 0.968, 0.3229, 0.6421], ["P", 0.7638, 0.7573, 0.7076], ["O", 0.7217, 0.7007, 0.7379], ["O", 0.4774, 0.0107, 0.6001], ["O", 0.0137, 0.3036, 0.8665]]}, "structure_after_r2scan": {"lattice_angstrom": [[9.567, 5.524, 0.0], [-9.567, 5.524, 0.0], [0.0, 0.0, 49.769]], "sites_fractional": [["Ga", 0.0068, 0.5009, 0.5637], ["Ga", 0.1712, 0.8372, 0.5637], ["Ga", 0.0044, 0.0007, 0.5636], ["Ga", 0.1671, 0.3281, 0.5644], ["Ga", 0.3379, 0.6676, 0.5649], ["Ga", 0.3367, 0.1668, 0.5606], ["Ga", 0.5016, 0.502, 0.5636], ["Ga", 0.6672, 0.8319, 0.5641], ["Ga", 0.4998, 0.9998, 0.5632], ["Ga", 0.6669, 0.338, 0.5636], ["Ga", 0.8365, 0.663, 0.5633], ["Ga", 0.8341, 0.1771, 0.5645], ["N", 0.1714, 0.6696, 0.5521], ["N", 0.3353, 0.9991, 0.5488], ["N", 0.1686, 0.1659, 0.55], ["N", 0.33, 0.497, 0.5512], ["N", 0.5026, 0.8356, 0.5507], ["N", 0.5007, 0.3367, 0.55], ["N", 0.6722, 0.6674, 0.5506], ["N", 0.8355, 0.0054, 0.5535], ["N", 0.6651, 0.1688, 0.5514], ["N", 0.8393, 0.4976, 0.5503], ["N", 0.0018, 0.833, 0.5515], ["N", 0.0046, 0.3332, 0.5508], ["Ga", 0.1678, 0.6672, 0.5122], ["Ga", 0.3337, 0.9994, 0.5107], ["Ga", 0.1669, 0.1672, 0.5112], ["Ga", 0.3323, 0.4993, 0.5121], ["Ga", 0.5, 0.8336, 0.5117], ["Ga", 0.5005, 0.3345, 0.5112], ["Ga", 0.6674, 0.6666, 0.5117], ["Ga", 0.8333, 0.0009, 0.5125], ["Ga", 0.666, 0.1669, 0.5119], ["Ga", 0.8342, 0.4995, 0.5115], ["Ga", 0.0003, 0.8331, 0.5119], ["Ga", 0.001, 0.3334, 0.5117], ["N", 0.0, 0.5, 0.4987], ["N", 0.1667, 0.8333, 0.4987], ["N", 0.0, 0.0, 0.4987], ["N", 0.1667, 0.3333, 0.4987], ["N", 0.3333, 0.6667, 0.4987], ["N", 0.3333, 0.1667, 0.4987], ["N", 0.5, 0.5, 0.4987], ["N", 0.6667, 0.8333, 0.4987], ["N", 0.5, 0.0, 0.4987], ["N", 0.6667, 0.3333, 0.4987], ["N", 0.8333, 0.6667, 0.4987], ["N", 0.8333, 0.1667, 0.4987], ["Ga", 0.0, 0.5, 0.4594], ["Ga", 0.1667, 0.8333, 0.4594], ["Ga", 0.0, 0.0, 0.4594], ["Ga", 0.1667, 0.3333, 0.4594], ["Ga", 0.3333, 0.6667, 0.4594], ["Ga", 0.3333, 0.1667, 0.4594], ["Ga", 0.5, 0.5, 0.4594], ["Ga", 0.6667, 0.8333, 0.4594], ["Ga", 0.5, 0.0, 0.4594], ["Ga", 0.6667, 0.3333, 0.4594], ["Ga", 0.8333, 0.6667, 0.4594], ["Ga", 0.8333, 0.1667, 0.4594], ["N", 0.1667, 0.6667, 0.4465], ["N", 0.3333, 1.0, 0.4465], ["N", 0.1667, 0.1667, 0.4465], ["N", 0.3333, 0.5, 0.4465], ["N", 0.5, 0.8333, 0.4465], ["N", 0.5, 0.3333, 0.4465], ["N", 0.6667, 0.6667, 0.4465], ["N", 0.8333, 1.0, 0.4465], ["N", 0.6667, 0.1667, 0.4465], ["N", 0.8333, 0.5, 0.4465], ["N", 0.0, 0.8333, 0.4465], ["N", 1.0, 0.3333, 0.4465], ["Ga", 0.1667, 0.6667, 0.4072], ["Ga", 0.3333, 1.0, 0.4072], ["Ga", 0.1667, 0.1667, 0.4072], ["Ga", 0.3333, 0.5, 0.4072], ["Ga", 0.5, 0.8333, 0.4072], ["Ga", 0.5, 0.3333, 0.4072], ["Ga", 0.6667, 0.6667, 0.4072], ["Ga", 0.8333, 1.0, 0.4072], ["Ga", 0.6667, 0.1667, 0.4072], ["Ga", 0.8333, 0.5, 0.4072], ["Ga", 0.0, 0.8333, 0.4072], ["Ga", 1.0, 0.3333, 0.4072], ["N", 0.0, 0.5, 0.3943], ["N", 0.1667, 0.8333, 0.3943], ["N", 0.0, 0.0, 0.3943], ["N", 0.1667, 0.3333, 0.3943], ["N", 0.3333, 0.6667, 0.3943], ["N", 0.3333, 0.1667, 0.3943], ["N", 0.5, 0.5, 0.3943], ["N", 0.6667, 0.8333, 0.3943], ["N", 0.5, 0.0, 0.3943], ["N", 0.6667, 0.3333, 0.3943], ["N", 0.8333, 0.6667, 0.3943], ["N", 0.8333, 0.1667, 0.3943], ["Ga", 0.0, 0.5, 0.355], ["Ga", 0.1667, 0.8333, 0.355], ["Ga", 0.0, 0.0, 0.355], ["Ga", 0.1667, 0.3333, 0.355], ["Ga", 0.3333, 0.6667, 0.355], ["Ga", 0.3333, 0.1667, 0.355], ["Ga", 0.5, 0.5, 0.355], ["Ga", 0.6667, 0.8333, 0.355], ["Ga", 0.5, 0.0, 0.355], ["Ga", 0.6667, 0.3333, 0.355], ["Ga", 0.8333, 0.6667, 0.355], ["Ga", 0.8333, 0.1667, 0.355], ["N", 0.1667, 0.6667, 0.3422], ["N", 0.3333, 1.0, 0.3422], ["N", 0.1667, 0.1667, 0.3422], ["N", 0.3333, 0.5, 0.3422], ["N", 0.5, 0.8333, 0.3422], ["N", 0.5, 0.3333, 0.3422], ["N", 0.6667, 0.6667, 0.3422], ["N", 0.8333, 1.0, 0.3422], ["N", 0.6667, 0.1667, 0.3422], ["N", 0.8333, 0.5, 0.3422], ["N", 0.0, 0.8333, 0.3422], ["N", 1.0, 0.3333, 0.3422], ["H", 0.3333, 1.0, 0.3217], ["H", 0.1667, 0.1667, 0.3217], ["H", 0.3333, 0.5, 0.3217], ["H", 0.5, 0.8333, 0.3217], ["H", 0.6667, 0.6667, 0.3217], ["H", 0.6667, 0.1667, 0.3217], ["H", 0.8333, 0.5, 0.3217], ["H", 0.0, 0.8333, 0.3217], ["H", 1.0, 0.3333, 0.3217], ["Ga", 0.001, 0.4894, 0.9955], ["Ga", 0.1605, 0.8334, 0.0056], ["Ga", 0.9968, 0.006, 0.997], ["Ga", 0.1726, 0.3471, 0.9955], ["Ga", 0.3167, 0.6548, 0.9967], ["Ga", 0.3295, 0.1649, 0.9986], ["Ga", 0.5009, 0.499, 0.0002], ["Ga", 0.6614, 0.8297, 0.0015], ["Ga", 0.4976, 0.9964, 0.0022], ["Ga", 0.6666, 0.3392, 0.0019], ["Ga", 0.8419, 0.6669, 0.0009], ["Ga", 0.8305, 0.1664, 0.005], ["N", 0.1599, 0.6671, 0.0125], ["N", 0.3318, 0.9996, 0.0132], ["N", 0.1655, 0.1703, 0.011], ["N", 0.3381, 0.5033, 0.0126], ["N", 0.4919, 0.826, 0.0137], ["N", 0.4949, 0.3304, 0.013], ["N", 0.6712, 0.6654, 0.0116], ["N", 0.8274, 0.9977, 0.0131], ["N", 0.6637, 0.1684, 0.013], ["N", 0.8387, 0.5001, 0.0135], ["N", 0.9988, 0.8424, 0.0136], ["N", 0.9995, 0.3276, 0.0128], ["Ga", 0.1662, 0.6651, 0.0519], ["Ga", 0.3337, 0.0012, 0.0527], ["Ga", 0.1662, 0.1678, 0.0504], ["Ga", 0.3333, 0.5003, 0.0514], ["Ga", 0.4978, 0.8309, 0.0521], ["Ga", 0.4983, 0.3328, 0.0521], ["Ga", 0.6671, 0.6658, 0.0518], ["Ga", 0.8333, 0.999, 0.0524], ["Ga", 0.666, 0.1673, 0.0528], ["Ga", 0.8356, 0.5004, 0.052], ["Ga", 0.9989, 0.8352, 0.0527], ["Ga", 0.0023, 0.3345, 0.0519], ["N", 0.0, 0.5, 0.065], ["N", 0.1667, 0.8333, 0.065], ["N", 0.0, 0.0, 0.065], ["N", 0.1667, 0.3333, 0.065], ["N", 0.3333, 0.6667, 0.065], ["N", 0.3333, 0.1667, 0.065], ["N", 0.5, 0.5, 0.065], ["N", 0.6667, 0.8333, 0.065], ["N", 0.5, 0.0, 0.065], ["N", 0.6667, 0.3333, 0.065], ["N", 0.8333, 0.6667, 0.065], ["N", 0.8333, 0.1667, 0.065], ["Ga", 0.0, 0.5, 0.1044], ["Ga", 0.1667, 0.8333, 0.1044], ["Ga", 0.0, 0.0, 0.1044], ["Ga", 0.1667, 0.3333, 0.1044], ["Ga", 0.3333, 0.6667, 0.1044], ["Ga", 0.3333, 0.1667, 0.1044], ["Ga", 0.5, 0.5, 0.1044], ["Ga", 0.6667, 0.8333, 0.1044], ["Ga", 0.5, 0.0, 0.1044], ["Ga", 0.6667, 0.3333, 0.1044], ["Ga", 0.8333, 0.6667, 0.1044], ["Ga", 0.8333, 0.1667, 0.1044], ["N", 0.1667, 0.6667, 0.1172], ["N", 0.3333, 1.0, 0.1172], ["N", 0.1667, 0.1667, 0.1172], ["N", 0.3333, 0.5, 0.1172], ["N", 0.5, 0.8333, 0.1172], ["N", 0.5, 0.3333, 0.1172], ["N", 0.6667, 0.6667, 0.1172], ["N", 0.8333, 1.0, 0.1172], ["N", 0.6667, 0.1667, 0.1172], ["N", 0.8333, 0.5, 0.1172], ["N", 0.0, 0.8333, 0.1172], ["N", 1.0, 0.3333, 0.1172], ["Ga", 0.1667, 0.6667, 0.1566], ["Ga", 0.3333, 1.0, 0.1566], ["Ga", 0.1667, 0.1667, 0.1566], ["Ga", 0.3333, 0.5, 0.1566], ["Ga", 0.5, 0.8333, 0.1566], ["Ga", 0.5, 0.3333, 0.1566], ["Ga", 0.6667, 0.6667, 0.1566], ["Ga", 0.8333, 1.0, 0.1566], ["Ga", 0.6667, 0.1667, 0.1566], ["Ga", 0.8333, 0.5, 0.1566], ["Ga", 0.0, 0.8333, 0.1566], ["Ga", 1.0, 0.3333, 0.1566], ["N", 0.0, 0.5, 0.1694], ["N", 0.1667, 0.8333, 0.1694], ["N", 0.0, 0.0, 0.1694], ["N", 0.1667, 0.3333, 0.1694], ["N", 0.3333, 0.6667, 0.1694], ["N", 0.3333, 0.1667, 0.1694], ["N", 0.5, 0.5, 0.1694], ["N", 0.6667, 0.8333, 0.1694], ["N", 0.5, 0.0, 0.1694], ["N", 0.6667, 0.3333, 0.1694], ["N", 0.8333, 0.6667, 0.1694], ["N", 0.8333, 0.1667, 0.1694], ["Ga", 0.0, 0.5, 0.2087], ["Ga", 0.1667, 0.8333, 0.2087], ["Ga", 0.0, 0.0, 0.2087], ["Ga", 0.1667, 0.3333, 0.2087], ["Ga", 0.3333, 0.6667, 0.2087], ["Ga", 0.3333, 0.1667, 0.2087], ["Ga", 0.5, 0.5, 0.2087], ["Ga", 0.6667, 0.8333, 0.2087], ["Ga", 0.5, 0.0, 0.2087], ["Ga", 0.6667, 0.3333, 0.2087], ["Ga", 0.8333, 0.6667, 0.2087], ["Ga", 0.8333, 0.1667, 0.2087], ["N", 0.1667, 0.6667, 0.2216], ["N", 0.3333, 1.0, 0.2216], ["N", 0.1667, 0.1667, 0.2216], ["N", 0.3333, 0.5, 0.2216], ["N", 0.5, 0.8333, 0.2216], ["N", 0.5, 0.3333, 0.2216], ["N", 0.6667, 0.6667, 0.2216], ["N", 0.8333, 1.0, 0.2216], ["N", 0.6667, 0.1667, 0.2216], ["N", 0.8333, 0.5, 0.2216], ["N", 0.0, 0.8333, 0.2216], ["N", 1.0, 0.3333, 0.2216], ["H", 0.3333, 1.0, 0.2421], ["H", 0.1667, 0.1667, 0.2421], ["H", 0.3333, 0.5, 0.2421], ["H", 0.5, 0.8333, 0.2421], ["H", 0.6667, 0.6667, 0.2421], ["H", 0.6667, 0.1667, 0.2421], ["H", 0.8333, 0.5, 0.2421], ["H", 0.0, 0.8333, 0.2421], ["H", 1.0, 0.3333, 0.2421], ["O", 0.315, 0.1392, 0.6815], ["Sc", 0.6994, 0.2603, 0.7962], ["O", 0.3519, 0.4715, 0.8727], ["O", 0.6086, 0.2473, 0.8682], ["O", 0.8601, 0.6359, 0.5992], ["O", 0.6189, 0.0654, 0.734], ["O", 0.9008, 0.4093, 0.7849], ["O", 0.5507, 0.6453, 0.777], ["O", 0.3317, 0.7095, 0.7697], ["O", 0.6391, 0.7994, 0.6], ["O", 0.0371, 0.4869, 0.6007], ["O", 0.222, 0.0833, 0.7967], ["O", 0.4932, 0.5347, 0.5992], ["P", 0.9503, 0.674, 0.9379], ["O", 0.8089, 0.8411, 0.782], ["Sc", 0.9745, 0.9842, 0.924], ["O", 0.0452, 0.4759, 0.8278], ["O", 0.8813, 0.9014, 0.71], ["P", 0.4569, 0.2617, 0.6955], ["O", 0.6934, 0.0804, 0.7825], ["O", 0.0875, 0.6749, 0.9348], ["O", 0.686, 0.5072, 0.8698], ["O", 0.1059, 0.6498, 0.7917], ["O", 0.6348, 0.8273, 0.9645], ["P", 0.7534, 0.5115, 0.6165], ["P", 0.9272, 0.355, 0.8453], ["P", 0.5043, 0.6702, 0.6116], ["O", 0.1665, 0.7823, 0.7464], ["O", 0.0451, 0.0126, 0.6002], ["O", 0.6592, 0.3813, 0.9664], ["O", 0.5485, 0.3637, 0.6754], ["P", 0.5214, 0.8569, 0.9546], ["P", 0.3364, 0.1284, 0.9329], ["O", 0.5102, 0.1796, 0.7116], ["P", 0.0463, 0.4879, 0.7953], ["O", 0.0299, 0.3824, 0.9143], ["O", 0.3982, 0.3213, 0.717], ["Sc", 0.9881, 0.1037, 0.7186], ["O", 0.9481, 0.0995, 0.6333], ["P", 0.9177, 0.3736, 0.6174], ["O", 0.3749, 0.4701, 0.6819], ["P", 0.6574, 0.2262, 0.729], ["O", 0.9618, 0.005, 0.9621], ["P", 0.9681, 0.2557, 0.8954], ["O", 0.3459, 0.4934, 0.9249], ["O", 0.3472, 0.1111, 0.7593], ["O", 0.4928, 0.4977, 0.9625], ["P", 0.2377, 0.1654, 0.768], ["O", 0.5917, 0.9341, 0.8781], ["Sc", 0.3467, 0.5301, 0.7697], ["O", 0.857, 0.1063, 0.7447], ["P", 0.3116, 0.4043, 0.7084], ["O", 0.539, 0.8827, 0.924], ["O", 0.1475, 0.4454, 0.7854], ["P", 0.3701, 0.3985, 0.945], ["O", 0.8117, 0.1775, 0.894], ["O", 0.1628, 0.2883, 0.7078], ["O", 0.427, 0.0902, 0.9171], ["O", 0.1594, 0.5013, 0.9741], ["P", 0.2266, 0.0529, 0.657], ["O", 0.1863, 0.054, 0.9248], ["O", 0.4769, 0.1309, 0.8038], ["O", 0.2018, 0.1624, 0.6391], ["Sc", 0.6087, 0.1284, 0.8957], ["P", 0.6222, 0.857, 0.8991], ["O", 0.8617, 0.4255, 0.8622], ["P", 0.7672, 0.3801, 0.947], ["O", 0.2127, 0.8783, 0.6002], ["O", 0.3741, 0.7318, 0.9601], ["O", 0.6875, 0.3843, 0.8254], ["O", 0.2393, 0.3125, 0.9616], ["O", 0.0975, 0.9266, 0.6629], ["P", 0.3437, 0.0147, 0.6085], ["O", 0.3749, 0.6779, 0.601], ["O", 0.8367, 0.4419, 0.6302], ["Sc", 0.5844, 0.5825, 0.6704], ["O", 0.627, 0.7537, 0.6943], ["P", 0.7084, 0.0341, 0.7551], ["O", 0.7298, 0.1042, 0.6476], ["O", 0.8279, 0.521, 0.93], ["O", 0.9344, 0.6876, 0.9686], ["O", 0.6497, 0.3935, 0.5978], ["O", 0.3085, 0.3185, 0.7729], ["P", 0.6967, 0.3969, 0.8558], ["O", 0.1371, 0.273, 0.6018], ["O", 0.8848, 0.3842, 0.9645], ["O", 0.6361, 0.8718, 0.7527], ["O", 0.1133, 0.099, 0.7503], ["P", 0.2239, 0.7548, 0.7703], ["O", 0.0282, 0.1631, 0.9017], ["P", 0.3784, 0.5731, 0.8934], ["O", 0.4006, 0.2986, 0.928], ["O", 0.5103, 0.6667, 0.6412], ["O", 0.3526, 0.1198, 0.9638], ["O", 0.6923, 0.5555, 0.6378], ["O", 0.7657, 0.6438, 0.6935], ["Sc", 0.1703, 0.5515, 0.933], ["O", 0.7013, 0.2608, 0.9284], ["O", 0.7766, 0.3042, 0.7113], ["O", 0.9358, 0.779, 0.9219], ["P", 0.0836, 0.1386, 0.6181], ["O", 0.8251, 0.2512, 0.5987], ["O", 0.5397, 0.6918, 0.8959], ["P", 0.8758, 0.162, 0.6546], ["O", 0.6441, 0.2793, 0.7561], ["O", 0.7653, 0.8981, 0.9082], ["P", 0.6848, 0.7649, 0.7655], ["O", 0.3458, 0.145, 0.5971], ["O", 0.3398, 0.0337, 0.6398], ["P", 0.3452, 0.0522, 0.7888], ["O", 0.5357, 0.9918, 0.966], ["O", 0.3439, 0.5092, 0.7305], ["O", 0.2928, 0.8944, 0.7902], ["O", 0.2913, 0.6405, 0.8993], ["O", 0.8265, 0.2353, 0.8288], ["O", 0.9323, 0.1577, 0.6812], ["O", 0.9684, 0.3268, 0.6422], ["P", 0.7519, 0.7566, 0.7083], ["O", 0.7087, 0.7012, 0.7385], ["O", 0.476, 0.0124, 0.6005], ["O", 0.0175, 0.3217, 0.8654]]}, "definitions": "The barrier for holes is the channel's valence edge less the insulator's, and that for electrons is the insulator's conduction edge less the channel's. By our own rule, the glass's valence edge passes over one filled level for every 20 anions, which in oxides usually puts it 0.2 to 0.7 eV under the highest, and with nitrogen can put it further. Its conduction edge passes over up to as many empty levels that are spread over fewer than ten atoms.", "run_times": ["r²SCAN and HSE06 on the channel's crystal (4 atoms): 11 s on 16 vCPUs (Intel Xeon).", "melt, quench and vibrations of the glass with PET-MAD, 6 runs (112 atoms): 2,142 to 3,061 s each on 4 vCPUs (AMD EPYC).", "r²SCAN relaxation of the glass in the DFT code, 5 runs (112 atoms): 196 to 743 s each on 16 vCPUs (AMD EPYC, Intel Xeon).", "levels of the glass in the DFT code, once with HSE06 and twice with dielectric-dependent PBE0, 5 runs (112 atoms): 290 to 446 s each on 16 vCPUs (AMD EPYC, Intel Xeon).", "r²SCAN relaxation of the glass in the DFT code, with no result: 1,686 s on 16 vCPUs (Intel Xeon).", "melt and quench of the insulator on the channel with PET-MAD, 10 runs (289 atoms): 898 to 2,564 s each on 16 vCPUs (AMD EPYC, Intel Xeon).", "r²SCAN relaxation of the stack in the DFT code, 10 runs (379 atoms): 426 to 1,773 s each on 16 vCPUs (AMD EPYC, Intel Xeon)."]}